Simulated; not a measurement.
{"formula": "AgAu2Sn4", "space_group": "C2/m", "property": "plasma frequency and Fermi velocity", "method": {"name": "r²SCAN", "program": "The DFT code and BoltzTraP2 26.3.1", "known_error": "In our tests on 28 metals, its plasma frequencies missed the measured ones by 13% in the median and were mostly too high, most of all in the magnets Fe and FeSn, at 1.7 and 2.6 times the measured."}, "notes": ["BoltzTraP2 interpolated the bands from 7352 irreducible k-points. The sums over the Fermi surface are at 300 K, without spin–orbit coupling. The plasma frequency is Drude's, unscreened. All electrons are taken to have one mean free path λ, which isn't calculated. Correlations that make electrons heavier are left out.", "The remaining notes are on the crystal's structure and ground state.", "r²SCAN puts grey tin, the reference for Sn, about 0.1 eV per atom too far below white tin, the metal (against the real difference in Mehl et al., arXiv:2010.07168). So a metal's formation energy can be about 0.1 eV too high for each Sn atom, as our fit to measured intermetallics also finds, with a wide scatter. That changes its energy above the hull only where elemental Sn is a competing phase."], "values": {"plasma_frequency_eV": 6.11, "rms_fermi_velocity_1e5_m_per_s": 9.8, "resistivity_times_mean_free_path_1e-16_ohm_m2": 13.7, "lowest_plasma_frequency_eV": 4.8, "highest_plasma_frequency_eV": 7.13, "resistivity_times_mean_free_path_along_best_axis_1e-16_ohm_m2": 10.7, "resistivity_times_mean_free_path_along_worst_axis_1e-16_ohm_m2": 20.6}, "structure": {"cell": {"a": 12.999, "b": 4.355, "c": 7.04, "beta": 121.72}, "sites": [["Ag", "2a", 0, 0, 0], ["Au", "4i", 0.2584, 0, 0.2755], ["Sn", "4i", 0.1112, 0, 0.474], ["Sn", "4i", 0.3663, 0, 0.0273]], "relaxed_in": "r²SCAN", "starting_structure": "a calculated one from the Alexandria database"}, "ground_state": {"method": "r²SCAN", "program": "dft", "energy_above_hull_meV_per_atom": 42, "magnetic_order": "none"}, "notes_on_the_results": {"notes": ["The plasma frequency is 7.13 eV along b, 6.18 along c and 4.80 normal to the bc plane, with a root mean square of 6.11. On their own k-mesh, these sums have 0.36 states per eV and atom at the Fermi level.", "The resistivity times λ is 10.7 × 10⁻¹⁶ Ω m² along b, 12.9 at 3° from c and 20.6 at 3° from the normal to the bc plane, with a harmonic mean of 13.7."]}, "run_times": {"this_property": ["r²SCAN single point with band energies, 14 runs (7 atoms, 270 k-points): from 12 s (bands at 320 k-points) to 55 s (bands at 952 k-points) on 16 vCPUs, summing to 5.7 min.", "BoltzTraP2, band interpolation and Boltzmann transport, 4 runs (7 atoms, 6 bands): from 12 s (144 irreducible k-points) to 39 s (2,496 irreducible k-points) on 4 vCPUs (AMD EPYC), summing to 77 s.", "BoltzTraP2, band interpolation and Boltzmann transport (7 atoms, 6 bands, 7,352 irreducible k-points): 2.4 min on 32 vCPUs (Intel Xeon).", "Together these used 2.8 vCPU-hours."]}}